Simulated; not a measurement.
{"formula": "K2MgMnCl6", "space_group": "R-3m", "property": "band gap", "method": {"name": "HSE06, without phonons or spin–orbit coupling", "program": "dft"}, "notes": ["Whether the gap is direct is judged in the zone of the magnetic cell, which is twice as large as the crystal's primitive cell and folds its bands.", "Excitations within a partly filled d shell can absorb light far below this gap.", "The remaining notes are on the crystal's structure and ground state.", "r²SCAN+U+rVV10 can choose the wrong magnetic order, or give one to a crystal that really has none."], "structure": {"cell": {"a": 6.981, "c": 35.516}, "sites": [["K", "6c", 0, 0, 0.1239], ["K", "6c", 0, 0, 0.2908], ["Mg", "6c", 0, 0, 0.4136], ["Mn", "3a", 0, 0, 0], ["Mn", "3b", 0, 0, 0.5], ["Cl", "18h", 0.1642, 0.8358, 0.4565], ["Cl", "18h", 0.1672, 0.8328, 0.041]], "relaxed_in": "r²SCAN+U+rVV10 (U = 1.7 eV on Mn)", "starting_structure": "a calculated one from the Alexandria database"}, "values": {"band_gap_eV": 5.29, "gap_type": "direct", "least_direct_gap_eV": 5.29, "sizes_of_the_largest_moments_within_atomic_spheres_μB": {"Mn": 4.46}}, "ground_state": {"method": "r²SCAN+U+rVV10", "program": "dft", "energy_above_hull_meV_per_atom": 34, "band_gap_eV": 4.39, "magnetic_order": "antiferromagnetic"}, "notes_on_the_results": {"on_the_method": {"known_error": "We have no test on such salts of divalent manganese, and in our tests on ten ionic halides without moments, to which it gave 4 to 6 eV, HSE06 was 1.1 to 2.6 eV narrower than the measured band gap."}}, "run_times": {"this_property": ["HSE06 single point with band energies (40 atoms, 9 k-points, bands at 8 k-points, spin-polarised): 3.5 min on 32 vCPUs (Intel Xeon)."]}}